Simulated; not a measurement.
{"formula": "ZrFeAs", "space_group": "I4/mmm", "property": "optical response and colour of a metal", "method": {"name": "r²SCAN", "program": "dft", "known_error": "In our tests on 21 metals, its reflectance near 633 nm missed the measured one by 4 percentage points in the median, but by 19 to 28 in copper, TiN and AuAl₂, and in an earlier test by 38 in VN."}, "notes": ["The spectrum is that of independent particles, without local fields or spin–orbit coupling. The free electrons' damping isn't calculated, but taken as 0.1 eV. The transitions between bands are smeared by 0.1 eV, and their lifetimes, which would smooth peaks and dips, are left out.", "A reflectance is a flat surface's at normal incidence, and the colour is that of its mirror reflection in daylight. They and ε are means over polarisations. The film is free-standing and has that mean ε, and the sunlight is AM1.5G. The sphere is far smaller than the wavelength, and a value for a range is a mean over photon energy.", "These are the figures of the magnetic order that is given, and can change much with that order. The plasma energy and colour can be far off if the moments are false.", "The lowest plasmon is taken as the first energy at which ε₁ rises through zero with an ε₂ under 2, or under 5 if that zero is sharp. The strongest peak of energy loss can lie far higher. Over 8 eV ε₁ often grazes zero, so the plasmon can be many eV wide, and another zero could have counted. Its energy hasn't been tested against measurement.", "The remaining notes are on the crystal's structure and ground state.", "r²SCAN puts the magnetic metals Cr, Fe and Co too low in energy beside many of their compounds, so one that has been made can seem unstable, most of all where that element is among its competing phases.", "In square sheets of Fe in tetrahedra, r²SCAN gives moments that are too large, and often a gap. Real crystals with such sheets are mostly metals, with smaller moments or, as in FeSe and LiFeAs, no magnetic order.", "r²SCAN can give a metal moments that are too large, or that the real one lacks, and can choose the wrong order."], "caution": "The crystal's structure or ground state is in some doubt; see the notes after the results.", "structure": {"cell": {"a": 3.782, "c": 13.623}, "sites": [["Zr", "4e", 0, 0, 0.1678], ["Fe", "4c", 0, 0.5, 0], ["As", "4e", 0, 0, 0.3715]], "relaxed_in": "r²SCAN", "starting_structure": "a calculated one from the Alexandria database"}, "values": {"unscreened_plasma_energy_of_free_electrons_eV": 3.44, "least_unscreened_plasma_energy_over_polarisations_eV": 3.21, "polarisation_of_plasmon_and_onset": "none, as they are those of the mean ε", "lowest_plasmon_eV": 18.83, "interband_onset_eV": null, "reflectance_percent": {"450 nm": 46, "550 nm": 52, "633 nm": 53, "650 nm": 53}, "permittivity_at_633_nm": {"ε1": 3.9, "ε2": 22}, "interband_ε2": {"0.5 eV": 49, "0.75 eV": 32, "1 eV": 25, "1.25 eV": 24, "1.5 eV": 24, "2 eV": 22, "3 eV": 13, "5 eV": 9.8}, "colour_CIELAB": {"L*": 77, "a*": -1, "b*": 5, "C*": 5}, "sunlight_absorbed_by_an_opaque_piece_percent": 47, "daylight_through_a_10_nm_film_percent": 23, "width_of_hyperbolic_range_eV": 0.0, "absorption_of_a_small_sphere_in_water_um2_per_um3": {"400 to 700 nm": 15, "700 to 1350 nm": 5.1}, "mean_interband_ε2_from_800_to_2500_nm": 29}, "ground_state": {"method": "r²SCAN", "program": "dft", "energy_above_hull_meV_per_atom": 75, "magnetic_order": "ferromagnetic", "kind_of_order_is_decided_in_this_method": false}, "notes_on_the_results": {"notes": ["The free electrons' plasma energy is 3.44 eV (3.6 across c and 3.2 along c). The mean ε₁ first rises through zero at 0.87 eV, but with an ε₂ of 28 that is too damped to count as a plasmon. The lowest zero that is sharp, or has little loss, is the plasmon at 18.83 eV.", "Up to 8 eV, the mean ε₂ of the transitions between bands has a local peak of 11 at 6.7 eV. It is already over 1 at 0.3 eV, the lowest energy that is looked at, so no onset is given. A clear window, in which it stays under 1 just above the plasmon, is looked for only where the plasmon lies under 5 eV.", "At 633 nm, depending on the polarisation, it reflects 52% across c and 55% along c, a contrast of 3 points.", "The absorption of a small sphere of it in water has no strong, clear peak between 0.5 and 5 eV, but rises to 43 μm² per μm³ by 5 eV. The sphere's plasmon needs ε₁ near −3.5 and a small ε₂.", "From 2.12 eV to 3.08 eV, ε₁ is negative for one polarisation and positive for another, and that is the widest of several such stretches. But to count as hyperbolic it has to be larger in size than ε₂ in both, and no such range is 0.05 eV wide. Within that stretch it comes nearest at 2.28 eV, where ε is 2.3 + 19i across c and −1.5 + 18i along c.", "The remaining notes are on the crystal's structure and ground state.", "The magnetic order is undecided, since the lowest states are too close to rank with confidence."]}, "run_times": {"this_property": ["r²SCAN single point with independent-particle optics (6 atoms, 972 k-points, 486-point k-mesh for the optics, 97 bands, k·p interpolation between the k-points, spin-polarised): 2.5 min on 4 vCPUs (Intel Xeon)."]}}